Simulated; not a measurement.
{"material": "amorphous La₂₇Te₇₃ oxide", "nominal_atomic_percent": {"La": 9.42, "O": 65.1, "Te": 25.48}, "how_its_cells_were_made": "The learned potential PET-MAD-S 1.6 cooled 6 melts of about 102 atoms (starting temperature 3200 to 4000 K) at 70 to 88 K/ps, with its pressure corrected to DFT's, to 45% of their starting temperature, and then to 300 K in a few ps. VASP, in r²SCAN+rVV10 without spin, then relaxed each glass's atoms and volume at 0 K. Springs kept the hot anions from pairing. So fast a quench leaves more disorder than a real glass has, and the composition may really crystallise or unmix.", "cell": "Number 4 of 6. One cell's values scatter about the glass's.", "atoms_in_the_cell": {"La": 8, "O": 64, "Te": 26}, "structure": {"method": "A learned potential's quench, last relaxed in r²SCAN+rVV10 by our DFT code.", "cubic_cell_side_angstrom": 11.762, "positions_angstrom": {"La": [[6.72, 5.74, 7.43], [9.03, 8.23, 11.63], [9.98, 11.57, 5.67], [2.87, 2.0, 0.09], [6.13, 10.43, 7.16], [1.35, 3.63, 8.47], [3.7, 4.52, 5.02], [10.06, 3.77, 5.42]], "O": [[7.17, 1.43, 0.82], [7.6, 3.52, 8.4], [9.83, 10.09, 3.71], [3.49, 9.74, 2.94], [5.35, 1.15, 6.08], [4.89, 0.82, 11.18], [8.53, 5.91, 0.48], [10.4, 3.41, 3.05], [3.45, 2.38, 3.79], [11.48, 9.71, 6.1], [1.7, 7.68, 6.05], [6.42, 8.18, 8.3], [6.4, 4.04, 0.2], [10.32, 11.29, 8.23], [11.31, 9.81, 11.13], [11.23, 0.91, 2.52], [7.45, 11.59, 5.37], [8.12, 8.55, 2.27], [1.33, 10.94, 8.4], [2.25, 5.22, 6.84], [11.54, 1.78, 5.12], [11.42, 3.53, 10.28], [8.57, 9.83, 6.93], [11.73, 1.71, 7.97], [6.44, 6.92, 4.48], [1.87, 5.02, 3.43], [8.56, 9.67, 9.76], [5.09, 9.22, 5.21], [0.89, 2.97, 0.94], [5.48, 3.77, 6.49], [0.74, 5.69, 0.24], [7.0, 5.81, 9.85], [11.05, 4.53, 7.42], [5.71, 4.48, 3.31], [6.72, 8.19, 11.35], [10.62, 6.92, 10.37], [4.3, 5.65, 8.83], [1.91, 1.39, 9.83], [4.09, 0.22, 7.92], [7.88, 4.76, 5.12], [6.3, 10.58, 1.0], [1.8, 11.48, 0.58], [7.79, 3.27, 2.48], [3.71, 9.44, 8.08], [5.93, 1.21, 3.41], [8.85, 1.14, 3.72], [1.71, 9.04, 1.05], [9.04, 1.9, 6.66], [7.08, 0.73, 8.29], [9.0, 6.47, 7.47], [0.49, 8.65, 3.75], [9.05, 10.84, 1.02], [3.84, 6.88, 3.57], [10.85, 8.34, 1.63], [10.67, 6.09, 5.28], [3.0, 3.91, 10.43], [2.94, 6.86, 11.05], [1.13, 6.0, 9.13], [5.63, 10.32, 9.89], [4.52, 6.5, 6.35], [3.82, 0.39, 1.94], [3.06, 2.65, 6.87], [3.57, 4.94, 1.25], [1.73, 0.29, 3.8]], "Te": [[10.33, 8.29, 3.46], [2.49, 6.18, 2.15], [6.96, 1.59, 4.98], [0.2, 0.5, 9.33], [0.13, 10.18, 1.06], [9.52, 1.98, 2.18], [5.2, 8.27, 3.64], [6.56, 11.74, 11.23], [0.73, 7.1, 10.56], [7.3, 5.47, 3.5], [11.36, 4.12, 0.25], [7.96, 4.7, 10.97], [0.73, 1.94, 3.53], [4.1, 5.41, 10.8], [8.51, 1.91, 8.48], [4.76, 2.32, 7.55], [1.37, 9.33, 5.34], [3.09, 6.76, 7.54], [6.11, 2.78, 1.7], [3.75, 0.55, 3.85], [5.55, 8.38, 9.95], [9.73, 9.47, 8.35], [7.85, 10.43, 2.36], [3.18, 10.88, 9.12], [3.28, 10.28, 1.14], [10.83, 6.4, 7.13]]}}, "density": {"method": "The volume that VASP's r²SCAN+rVV10 gave after the learned potential's quench.", "known_error": "It was 4% from the measured density (root mean square) in 45 oxide glasses and dense films.", "g_per_cm3": 5.56}, "thermal_conductivity": {"method": "Calculated by the harmonic theory of Allen and Feldman, in r²SCAN+rVV10 without spin, by our plane-wave PAW DFT code. That relaxed the cell's atoms again at its volume, to 0.003 eV/Å, and found its force constants by perturbation theory, at 500 eV and Γ. They were interpolated to 4×4×4 wavevectors, with the long-ranged forces of the Born charges. A mode's diffusivity sums its couplings to the others by the heat flux, and we gave that sum's delta function a Gaussian's standard deviation of 0.84 meV, which is four spacings of the lower half of the modes. The modes have Bose–Einstein statistics, and the structure is frozen at every temperature. Anharmonicity, the long free paths of sound waves, any electrons' heat and a film's interfaces are left out.", "known_error": "It usually reads low, and it failed its check on films. For about 55 bulk oxide glasses at room temperature, it gave a median 0.8 of the measured value, and 0.65 to 1.1 for eight in ten. About a quarter of those were measured as diffusivities, which we multiplied by our own heat capacities. For 19 oxide and nitride films the median was 0.8 too, but that range was 0.5 to 1.6, and it predicted the changes between one laboratory's films no better than assuming none. In–Zn and In–Ga–Zn oxides read 0.45 to 0.75, and no oxide of Hf or Zr could be checked. Other temperatures are nearly unchecked, and the cold values can be much lower still, as Si₃N₄'s was at 100 K.", "at_300_k_w_per_m_k": 0.474, "along_x_y_and_z_at_300_k_w_per_m_k": [0.507, 0.483, 0.431], "by_temperature_w_per_m_k": {"100 K": 0.3, "150 K": 0.371, "200 K": 0.418, "250 K": 0.451, "300 K": 0.474, "400 K": 0.503, "500 K": 0.52, "600 K": 0.53}}, "dielectric_response": {"method": "Perturbation theory in r²SCAN+rVV10 by our DFT code, on a shifted 2×2×2 mesh, with the ions' part from the harmonic modes at Γ. One soft mode can dominate that part in a cell.", "known_error": "These weren't themselves checked against measurements. In 356 oxide cells both constants were a median 2% above those of a method in VASP, whose static constant erred by about 25% against measured oxides. That one was 1.6 to 1.8 times too high for five of nine films with much La or Zr, and only 0.4 to 0.6 of the four highest measured constants, those of Nb₂O₅, SrTa₂O₆, LaLuO₃ and a bismuth borate.", "electronic_dielectric_constant": 4.18, "static_dielectric_constant": 20.2, "mean_born_charges_e": {"La": 4.44, "O": -2.1, "Te": 3.81}}, "run_times": ["r²SCAN+rVV10 relaxation, perturbation theory with a field and Allen–Feldman sums in our DFT code (98 atoms): 585 s on 16 vCPUs (AMD EPYC)."]}